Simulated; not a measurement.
{"formula": "Ca2CuO3", "space_group": "Immm", "property": "the elastic constants, and the bulk, shear and Young's moduli, in a hybrid", "method": {"name": "small strains in a hybrid, starting from the crystal as relaxed in HSEsol", "program": "dft", "run_in": "HSEsol", "as_run": ["The DFT code strained the relaxed crystal in HSEsol. Its stresses aren't corrected for its coarse k-mesh, since we make no such correction for a magnetic insulator."], "by_quantity": ["bulk modulus: HSEsol, Hill's mean"], "in_general": "The crystal is strained slightly along each independent direction, in the hybrid that relaxed it and its own magnetic order. Each cell's atoms are relaxed on a coarse k-mesh, and r²SCAN's change of stress on a fine one corrects for that, except in a magnetic or correlated insulator, or where a strain nearly closes r²SCAN's gap. The moduli are Hill's means at 0 K. The DFT code relaxes the crystal and each strained cell's atoms, and gives the stresses. Our own scripts combine them and fit the constants."}, "notes": ["The DFT code strained the relaxed crystal in HSEsol. Its stresses aren't corrected for its coarse k-mesh, since we make no such correction for a magnetic insulator."], "structure": {"cell": {"a": 3.216, "b": 3.738, "c": 12.078}, "sites": [["Ca", "4i", 0, 0, 0.3496], ["Cu", "2a", 0, 0, 0], ["O", "2d", 0.5, 0, 0.5], ["O", "4i", 0, 0, 0.1602]], "relaxed_in": "HSEsol", "starting_structure": "a measured one from the Crystallography Open Database"}, "values": {"bulk_modulus_in_GPa": 131, "shear_modulus_in_GPa": 75, "Young's_modulus_in_GPa": 188}, "notes_on_the_results": {"notes": ["Elastic constants in GPa (atoms relaxed under strains of about 1%, x along a and y in the plane of a and b, averaged over magnetic domains): C₁₁ = 201, C₁₂ = 39.8, C₁₃ = 49.2, C₂₂ = 304, C₂₃ = 129, C₃₃ = 291, C₄₄ = 122, C₅₅ = 47.8, C₆₆ = 44.2.", "A polycrystal, by Hill's mean: bulk modulus 131 GPa, shear modulus 74.6 GPa, Young's modulus 188 GPa, Poisson's ratio 0.26."]}, "run_times": {"this_calculation": ["HSEsol relaxation in a fixed cell for the elastic constants, 9 runs (12 atoms, 36 k-points, spin-polarised): from 2.4 min to 8.1 min (both of those: 4 steps) on 16 vCPUs, summing to 43 min."]}}